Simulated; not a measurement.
{"formula": "Ac(NO3)(OH)2", "space_group": "P2_1", "property": "relaxed structure and formation energy", "method": {"name": "r²SCAN+rVV10", "program": "dft", "known_error": "On layered crystals in our tests, it missed measured formation enthalpies by 0.08 eV per atom and volumes by 1.9% on average."}, "notes": ["A learned potential took the relaxation's first steps, and DFT finished it. No distortion of lower symmetry was looked for, except any that an order of spins or orbitals brings, so the crystal may be unstable against one.", "The values with spin–orbit coupling rest on a further run, with no atom moved. All the others leave it out.", "The hull is built from a list of measured and predicted phases of these elements, in the same method. Most of those were relaxed by a learned potential and then loosely by DFT, which in a few left the potential's cell as it was.", "The formation energy leaves out zero-point energy, which matters with so much hydrogen.", "A label such as H1 counts that element's sites, in the structure's order.", "The formation energy is relative to fcc Ac, N₂ molecules, H₂ molecules and O₂ molecules.", "Our list of phases has no other structure of this formula, so none was compared.", "Actinium has no stable isotope, so this crystal is radioactive.", "The gap in r²SCAN+rVV10 is typically 20 to 30% too narrow, by our tests."], "structure": {"cell": {"a": 6.366, "b": 4.165, "c": 7.88, "beta": 104.79}, "sites": [["Ac", "2a", 0.2094, 0, 0.3836], ["N", "2a", 0.2698, 0.411, 0.0426], ["H", "2a", 0.149, -0.002, 0.7658], ["H", "2a", 0.3488, 0.4828, 0.6819], ["O", "2a", 0.0493, 0.9997, 0.6502], ["O", "2a", 0.1586, 0.1585, 0.0304], ["O", "2a", 0.2936, 0.5502, 0.9109], ["O", "2a", 0.3562, 0.5186, 0.1947], ["O", "2a", 0.3803, 0.4956, 0.5683]], "relaxed_in": "r²SCAN+rVV10", "before_relaxation": {"source": "a guess, made by putting other elements into another crystal's structure, and relaxing or resizing it with learned potentials", "space_group": "P2_1", "cell": {"a": 6.536, "b": 4.075, "c": 7.812, "beta": 103.46}, "sites": [["Ac", "2a", 0.2201, 0, 0.3978], ["N", "2a", 0.2663, 0.4007, 0.0505], ["H", "2a", 0.1206, 0.0021, 0.7711], ["H", "2a", 0.363, 0.4844, 0.6944], ["O", "2a", 0.0373, 0.9974, 0.6507], ["O", "2a", 0.1621, 0.1407, 0.0464], ["O", "2a", 0.2878, 0.5338, 0.9147], ["O", "2a", 0.3479, 0.522, 0.2011], ["O", "2a", 0.3839, 0.4986, 0.576]]}}, "values": {"formation_energy_eV_per_atom": -1.69, "energy_above_hull_meV_per_atom": 0, "cohesive_energy_eV_per_atom": 4.75, "band_gap_eV": 3.81, "gap_is_direct": false, "least_direct_gap_eV": 3.85, "density_g_per_cm3": 5.31, "volume_Å3_per_atom": 11.22, "magnetic_order": "none", "formation_energy_with_spin_orbit_eV_per_atom": -1.688, "band_gap_with_spin_orbit_eV": 3.72, "least_direct_gap_with_spin_orbit_eV": 3.78, "dimensions_of_bonding": 2, "is_polar": true, "nearest_neighbours_Å": {"H–O": 0.97, "N–O": 1.23, "Ac–O": 2.54}, "neighbours": {"Ac": "9 O at 2.54 to 2.91 Å [1 more O at 3.45 Å]", "N": "3 O (1 at 1.23, 1 at 1.26 and 1 at 1.27 Å)", "H1": "1 O at 0.97 Å, facing 1 O at 2.18 Å (O–H···O 139°)", "H2": "1 O at 0.97 Å, facing 1 O at 1.94 Å (O–H···O 168°)", "O1 and O5": "1 H at 0.97 Å and 3 Ac at 2.54 to 2.63 Å", "O2": "1 N at 1.26 Å and 1 Ac at 2.80 Å", "O3": "1 N at 1.23 Å", "O4": "1 N at 1.27 Å and 2 Ac at 2.80 and 2.91 Å"}, "lowest_mixture_of_other_formulas": [{"formula": "Ac(OH)3", "space_group": "P6_3/m", "share_of_atoms": 0.518, "formation_energy_eV_per_atom": -2.131, "structure_is_by_analogy": true}, {"formula": "Ac(NO3)3", "space_group": "P2_1/c", "share_of_atoms": 0.481, "formation_energy_eV_per_atom": -1.117, "structure_is_by_analogy": true}], "energy_above_that_mixture_meV_per_atom": -47}, "notes_on_the_results": {"notes": ["Through its 9 O, Ac shares faces with 2 Ac, edges with 4 Ac and 1 N, and a corner with 1 N. Through its 3 O, N shares an edge with 1 Ac, and a corner with 1 Ac.", "The strongest bonds, judged by their lengths, form layers, and the shortest contact between those is H–O at 1.94 Å. Between atoms other than H it is N–O at 2.83 Å. The longer bonds between the layers, of which the shortest is Ac–O at 3.45 Å, would make it count as three-dimensional if all were about 0.1 Å shorter, so calling it layered says little about how firmly the layers hold.", "No moments survive from a start with parallel spins.", "The band gap is indirect, from a point near k = (0.5, 0.32, −0.02) to the zone-boundary point k = (0, 0.5, 0). The least direct gap lies at a point near k = (0.5, 0.37, −0.02). Here k is in the reciprocal axes of the conventional cell."]}, "run_times": {"relaxation_and_ground_state": ["The learned potential PET-MAD, first guess at the structure, which DFT may not use (18 atoms): 15 s on 4 vCPUs (AMD EPYC).", "r²SCAN+rVV10 single point (18 atoms, 50 k-points, spin-polarised): 26 s on 16 vCPUs (AMD EPYC).", "r²SCAN+rVV10 single point (18 atoms, 36 k-points): 57 s on 4 vCPUs (Intel Xeon).", "r²SCAN+rVV10 relaxation, 2 runs (18 atoms): 30 s (180 k-points, 2 steps) and 2.2 min (50 k-points, 24 steps) on 16 vCPUs (AMD EPYC).", "r²SCAN+rVV10 single point with band energies, 3 runs (18 atoms, 50 k-points): from 18 s (bands at 30 k-points) to 28 s (bands at 65 k-points) on 16 vCPUs (AMD EPYC), summing to 65 s.", "r²SCAN+rVV10+SOC single point with band energies (18 atoms, 36 k-points, bands at 17 k-points): 50 s on 16 vCPUs (AMD EPYC).", "Together these used 86 vCPU-minutes."]}}